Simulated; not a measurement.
{"formula": "AcCu2GeSi", "space_group": "I4mm", "property": "electric field gradients and quadrupole couplings", "method": {"name": "r²SCAN", "program": "dft", "known_error": "In our tests on 74 crystals, 83 quadrupole couplings of various elements lay typically 10% from the measured ones, and within 25% four times in five, though small ones can be far off."}, "notes": ["The gradients are for atoms at rest. Vzz is the tensor's principal value of largest size. A coupling is the size of eQVzz/h, for the isotope's tabulated quadrupole moment Q (Stone, IAEA, INDC(NDS)-0833, 2021).", "We haven't compared a gradient at Ac with measurement, so the known error doesn't cover it.", "The values leave out spin–orbit coupling."], "caution": "Some of these results are doubtful; see the notes after them.", "values": {"sites": {"Ac": {"Vzz_1e21_V_per_m2": 4.94, "asymmetry": 0.0}, "Cu": {"Vzz_1e21_V_per_m2": -1.1, "asymmetry": 0.24, "Vzz_axis": "along c", "isotope": "63Cu", "quadrupole_coupling_size_MHz": 5.85, "highest_NQR_line_MHz": 2.95}, "Ge": {"Vzz_1e21_V_per_m2": 7.43, "asymmetry": 0.0, "isotope": "73Ge", "quadrupole_coupling_size_MHz": 35.2, "highest_NQR_line_MHz": 5.87}, "Si": {"Vzz_1e21_V_per_m2": 3.24, "asymmetry": 0.0}}}, "structure": {"cell": {"a": 4.301, "c": 10.08}, "sites": [["Ac", "2a", 0, 0, 0], ["Cu", "4b", 0, 0.5, 0.2457], ["Ge", "2a", 0, 0, 0.3755], ["Si", "2a", 0, 0, 0.6305]], "relaxed_in": "r²SCAN", "starting_structure": "a guess, made by putting other elements into another crystal's structure, and relaxing or resizing it with learned potentials"}, "ground_state": {"method": "r²SCAN", "program": "dft", "energy_above_hull_meV_per_atom": 0, "magnetic_order": "none"}, "notes_on_the_results": {"notes": ["By Löwdin's projections, Cu's d orbitals hold 9.69 electrons, and dxy + dx²−y² − (dxz + dyz)/2 − dz² is +0.02, with z along the axis of Vzz. These counts move charge from anions to cations, so they compare only between sites with like neighbours, and to about 0.03 electron. A positive imbalance makes Vzz more positive, but uneven p orbitals, which aren't counted, often outweigh it.", "At Ac, Ge and Si, a coarser mesh of k-points may change the gradient by up to a quarter, or by 0.04 × 10²¹ V/m² where it is small."]}, "run_times": {"this_property": ["r²SCAN single point with electric field gradients, 2 runs (5 atoms): 45 s (2,025 k-points) and 1.8 min (4,608 k-points) on 4 vCPUs (Intel Xeon).", "r²SCAN single point (5 atoms, 972 k-points): 28 s on 4 vCPUs (Intel Xeon).", "Together these used 12 vCPU-minutes."]}}